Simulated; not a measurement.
{"formula": "MgTa2O6", "space_group": "P4_2/mnm", "property": "point defect", "of": {"defect": "Ta on Mg's site"}, "method": {"name": "r²SCAN supercell at one k-point, searched from several starting structures in PBEsol, relaxed in VASP, given its energies by single points in our DFT code, corrected for its size, and set against HSE06's band edges", "program": "VASP 6.6.1 for the supercells' structures, with our DFT code for their energies, our DFT code for the band edges and the permittivity, and pydefect 0.10.1 for the correction", "known_error": "This sort of defect wasn't checked systematically, but donors' levels deeper than 0.1 eV were 0.4 eV from measured ones on average, and anion vacancies' 0.6 eV; formation energies were 0.5 eV off for Schottky and Frenkel pairs, nearly all in halides, and a like calculation of neutral oxygen vacancies was 0.8 eV off. All those tests but the oxygen vacancies' had VASP's energies for the supercells, and not our DFT code's. The cells weren't relaxed again in our DFT code, which would usually change the energies only slightly. A capture's relaxation and emission peak are more sensitive to that."}, "notes": ["Charges from +3 to +1 were calculated, in a supercell of 90 atoms whose images lie 10.3 Å apart. There, at one mean-value k-point, away from Γ, VASP relaxed nine defect structures with PBEsol, and then, with r²SCAN, the best at each charge that the defect held. A relaxation stops, often at its first step in the second functional, once it is predicted to gain under 4 meV more in the first or 8 meV in the second, and that gain is counted. One that runs out of steps may have up to 50 meV left. The size correction (after Kumagai and Oba) uses a static permittivity of 31 to 32 by axis.", "Where Ta has a partly filled d or f shell, its levels are less sure, since r²SCAN misplaces such a shell.", "Only the nearest neighbours are listed, so longer bonds may be left out. In such a compound of Ta, HSE06's gap may be too wide as well as too narrow, and the levels' depths err with it. The edges' error also passes into the formation energies of charged states, and of those with a shallow or localised carrier.", "The remaining notes are on the crystal's structure and ground state.", "A real form can lie above another if it is made at high pressure or temperature. DFT can also misrank two forms, as r²SCAN puts rutile above anatase, and hcp Co above bcc.", "In a wide-gap oxide of Ti, V, Nb, Ta, Mo or W, the gap in r²SCAN is typically 0 to 15% below the measured edge of absorption, by our tests."], "caution": "Some of these results are doubtful; see the notes after them.", "structure": {"cell": {"a": 4.724, "c": 9.191}, "sites": [["Mg", "2a", 0, 0, 0], ["Ta", "4e", 0, 0, 0.3322], ["O", "4f", 0.3106, 0.3106, 0], ["O", "8j", 0.2977, 0.2977, 0.3244]], "relaxed_in": "r²SCAN", "starting_structure": "a measured one from the Crystallography Open Database"}, "values": {"host_band_gap_eV": 4.4, "stable_charges": [3, 2, 1, 0], "further_charges_may_be_stable": true, "transition_levels": [{"charges": "+3/+2", "above_valence_band_eV": 3.61, "below_conduction_band_eV": 0.79, "kind": "electron localised at the defect"}, {"charges": "+2/+1", "above_valence_band_eV": null, "below_conduction_band_eV": null}, {"charges": "+1/0", "above_valence_band_eV": null, "below_conduction_band_eV": null}], "formation_energy_with_fermi_level_at_valence_band_top_eV": {"+3": -11.06, "+2": -7.45, "+1": -3.17, "0": null}, "formation_energy_with_fermi_level_in_mid_gap_eV": -4.45, "growth_for_these_energies": {"favours_the_defect": "most", "chemical_potentials_from_elements_at_0_K_eV": {"Ta": -0.11, "Mg": -2.3}, "in_equilibrium_with": ["solid Ta₂O₅ (structure by analogy)", "solid Ta₄O₅ (structure by analogy)"]}, "opposite_growth": {"chemical_potentials_from_elements_at_0_K_eV": {"Ta": -8.31, "Mg": -4.99}, "in_equilibrium_with": ["O₂ gas at 1000 K and 1 bar", "solid Mg₄Ta₂O₉ from the Materials Project"], "adds_to_formation_energy_eV": 5.51}, "unpaired_electrons": {"+3": 0, "+2": 1, "+1": 0}, "capture_of_a_carrier": {"charge_before": 2, "captures": "hole", "zero_phonon_line_eV": 3.61, "relaxation_energy_eV": 1.1, "mean_phonon_energy_meV": 77, "huang_rhys_factor": 14.2, "classical_barrier_to_nonradiative_capture_eV": 1.44, "emission_peak_if_radiative_eV": 2.51, "emission_width_at_300_K_eV": 0.72}}, "ground_state": {"method": "r²SCAN", "program": "our DFT code", "energy_above_hull_meV_per_atom": 6, "magnetic_order": "none"}, "notes_on_the_results": {"notes": ["Aligned by the mean electrostatic potential, HSE06's valence-band top lies 0.72 eV below r²SCAN's, and its conduction-band bottom 0.31 eV above r²SCAN's, whose gap is 3.37 eV with the supercell's settings. These values leave out spin–orbit coupling, which hardly changes the ground state's gap. Unless it is said below, a deep level stays put while those edges move, so its depth changes by that edge's shift.", "The formation energies and levels are from single points in our DFT code with r²SCAN, at the same k-point, on the structures that VASP relaxed: the perfect cell's and the defect's at charges of +3, +2 and +1, and also as the trapped electron distorts it. The elements' energies are our DFT code's too, as the chemical potentials are. The structures, the spins, the orbitals that decide which states count, the band masses and the relaxation that follows a capture are VASP's. So are r²SCAN's own gap and band edges above, and the energy by which the perfect crystal traps a carrier, which therefore compares only roughly with the energies here.", "At the level (+3/+2) the electron is localised on a single Ta (one with 6 O neighbours). Its energy is taken from the orbital that it fills, in the distorted cell with that orbital empty, since r²SCAN would spread it out, and moves with the conduction-band bottom from r²SCAN to HSE06. The level (+2/+1) isn't settled, since if the localised electron comes out too deep, it comes out too near the conduction band. The crossing (+3/+1) doesn't depend on that, and lies 3.95 eV above the valence-band top. The level (+1/0) isn't settled: at a charge of 0, its electron might trap itself in so polar a crystal, and no distortion that would trap it was calculated. It isn't known whether the defect can turn negative.", "At a charge of +3, it has 6 O at 1.98 to 2.01 Å, where Mg had 6 O at 2.08 to 2.11 Å. At a charge of +1, it has 6 O at 2.02 to 2.09 Å, where Mg had 6 O at 2.08 to 2.11 Å. At a charge of +2 the defect has the localised electron. 60% of its orbital is on one Ta, with 18% in all on two more Ta nearby. The first Ta's 6 bonds to O, of 1.98 to 2.01 Å, change by between −0.01 and +0.08 Å.", "At a charge of +2 the defect can capture a hole from the valence-band top, which frees 3.61 eV. The atoms then move, by 2.3 amu^½ Å in mass-weighted distance, and give 1.10 eV to phonons, so the emission peaks at 2.51 eV. Of that relaxation, 0.45 eV is the correction for the cell's size, mostly for the ions' polarisation beyond it. The motion and its forces are only those within the cell. By the forces that set off that motion, the phonons' mean energy is 77 meV, and so the Huang–Rhys factor is 14. That makes the band 0.69 eV wide at half its height in the cold, and 0.72 eV at 300 K. The two states' parabolas cross 1.4 eV up, which is the classical barrier to capture without light. Any error in HSE06's gap passes into these energies. Stiff modes rule the phonons' mean energy, so the Huang–Rhys factor is a lower bound. The hole is taken from its band's edge, though by this method it first traps itself in this crystal, by 0.43 eV, which would lower the zero-phonon line by as much. In our tests in GaN, this method's emission peaks were 0.15 to 0.9 eV too low.", "These further numbers aren't settled. With a calculated band mass of 1.7 free-electron masses, a hydrogen-like model would bind the electron at a charge of 0 by roughly 0.023 eV.", "By this method an electron also traps itself in the perfect crystal, by 0.30 eV, so no more than the rest of its depth binds it to the defect.", "These numbers aren't settled, and are only for information. With the Fermi level at the valence-band top, the formation energy came out at 1.21 eV or less at a charge of 0. A bound isn't a run's energy, but that of the next charge with a weakly bound carrier added. Counted from the valence-band top, the runs put the level (+2/+1) at 4.28 eV.", "O₂ is taken as no richer than at 1000 K and 1 bar, and all else is at 0 K. With the Fermi level less than 3.72 eV above the valence-band top its energy is below zero, so it would form until it had pushed the Fermi level back.", "The remaining notes are on the crystal's structure and ground state.", "The crystal lies 6 meV per atom above another structure of this formula, one built by analogy with a form of CdTa₂O₆, in space group Pbcn."]}, "run_times": {"this_property": ["Our DFT code, r²SCAN single point, 6 runs: from 5 s (18 atoms, 75 k-points) to 44 s (90 atoms, 1 k-point, spin-polarised, charged cell) on 4 vCPUs (Intel Xeon), summing to 2.6 min.", "Our DFT code, HSE06 single point with band energies (18 atoms, 32 k-points, bands at 1 k-point): 23 s on 16 vCPUs (AMD EPYC).", "Our DFT code, r²SCAN single point with band energies, 2 runs (18 atoms, 108 k-points): 9 s (bands at 15 k-points) and 11 s (bands at 4 k-points) on 4 vCPUs.", "Our DFT code, r²SCAN DFPT Γ-point phonons, permittivity and Born charges with their ground state (18 atoms, 75 k-points, further k-points of its own for the field's response): 22 s on 16 vCPUs (AMD EPYC).", "pydefect, finite-size charge corrections, 20 runs: 2 to 5 s each on 4 vCPUs, summing to 52 s.", "Its runs, timed or not, include those on the perfect crystal, and any on an element, but not those behind its hull of competing phases."]}}